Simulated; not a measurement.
{"step": "CCO* → CO* + C*", "covered_by": "CO*, 4 in the cell, or 3.9 a nm²", "face": "Ir(111)", "about": "Part of a network of reactions for the thermal atomic layer deposition of Ir on itself. The slab was cut from the crystal at rev-vdW-DF2's lattice (a = 3.859 Å), and is 11.1 Å thick, with its lowest 67% of atoms held. In rev-vdW-DF2's tests of this slab with Cl, CO and an adatom, a finer k-mesh than the energies' moved an energy of adsorption by up to 0.02 eV (1.0%), a wider cell (where the site was the same) by 0.05 eV (2.3%), and more held layers by 0.06 eV (2.9%), where the percentages are of those energies' mean size.", "method": "Plane-wave PAW DFT in our DFT code. rev-vdW-DF2 made the structures and vibrations, from starts that learned potentials proposed, and r²SCAN+rVV10, optB88-vdW and RPBE are single points on those structures. optB88-vdW is close kin to rev-vdW-DF2, so their agreement shows little. RPBE has no dispersion, so it binds large fragments too weakly, to the slab and to each other. A star marks what is adsorbed. Energies are electronic, with no zero-point energy unless they say so. PET-MAD ran with D3 dispersion. The slab is Ir96, with its lowest 64 atoms held, in a cell of 1.03 nm² by 27.5 Å, with a dipole correction. Its k-mesh is 2×2 shifted for structures and 3×3 shifted for energies, which are extrapolated from a Gaussian smearing of 0.2 eV. Each energy had a search for lower electronic states. rev-vdW-DF2's also tested for a magnet, and the other methods have spin only where it found one. In a bond or a structure the slab's atoms are marked (s) and the layer's (l), and z is from the slab's highest atom under the layer alone. Atoms count as bonded within 1.22 times the sum of their covalent radii plus 0.1 Å, and hollows of different stacking aren't told apart. Wavenumbers are with the slab held still, so by the reduced mass the stretch of a bond to one of its atoms is too low, by up to about half where that atom is much the lighter. The layer is held still too, so the stretch of a heavy atom's bond to one of its light atoms can be several times too low. The layer's copies are spectators, and whatever the equation names is added to them. Every structure has that same count, which stay whole on the slab but are arranged anew, and its energy is taken against the layer alone, as its own search arranged it, which needn't be the lowest way. What is added can squeeze the spectators into the rest of a small cell, which can cost more than on a wide face at this coverage. Only a metal atom that is added, bare or in a complex, may bond to spectators, and not if one of its ligands is their like. Any other bond to one counts as another species, and so as another step. Whether such a layer would form, or last at a process's temperature, isn't tested here. Each reactant and product is at its lowest found, in a cell of its own with the whole layer.", "the_layer_alone_in_rev-vdW-DF2": {"copies_by_their_bonds": {"C to 1 Ir": 4}}, "search": "The learned potential PET-MAD began 18 scans and 40 guesses with the bonds half made, tried tops in 64 further arrangements of the spectators, and refined the lowest. DFT tried 3 of its lowest paths, and a lower one may exist. Moves between sites, of the spectators too, are taken to be faster than the step.", "known_errors": ["Against 15 barriers of small molecules on Ru, Rh, Ir and NiAl, derived from measurements (three are those of functionals that match molecular beams, one of them RPBE), the mean absolute error was 0.41 eV (46% of the mean size) in rev-vdW-DF2, 0.50 (55%) in r²SCAN+rVV10, 0.35 (39%) in optB88-vdW and 0.16 (18%) in RPBE. On average rev-vdW-DF2 put the 7 from the gas 0.56 eV (77%) too low, the 5 splittings on the surface 0.29 eV (31%) too low and the 3 recombinations 0.28 eV (22%) too high. In rev-vdW-DF2, 29 differences between them of over 0.2 eV (0.87 on average) were 58% off, and 86% had the right sign. So rev-vdW-DF2 missed our pass mark (0.2 eV and 25%, with differences under 50% off and 85% right in sign). RPBE met it. Trends between faces are barely tested. No measured case had a halogen, a precursor or a large ligand, or was on Mo or a silicide.", "No measured case had B, Si, P, a bare cluster or a C–C scission, and the error in an energy of formation grows with each atom.", "That check is of clean faces. Among spectators only two values were checked, water's binding among O on Ru and CO's barrier to burning among O on Rh (with 0.44 of a layer, against the measured 0.5), and the mean absolute error was 0.18 eV (20% of the mean size) in rev-vdW-DF2, 0.33 (37%) in r²SCAN+rVV10, 0.18 (21%) in optB88-vdW and 0.27 (30%) in RPBE. These are too few for a pass.", "A lower arrangement may exist. A fragment that is no step's reactant has seldom had such a start.", "Of 161 random states and tops on covered faces, a search twice as long from another seed found one lower by over 0.1 eV for 29 (18%), by 1.12 eV at most, and only a higher one for 25. It found one for 1 of the 2 that had none.", "In 14 random cases with no spin in the narrower cells, VASP's r²SCAN+rVV10 gave the saddles' heights over their two ends within 0.008 eV of this program's on average (1.0% of their mean size), and 0.04 eV at worst."], "outcome": "The top is a saddle that was converged on DFT's forces, with a negative curvature along its mode. DFT relaxations from its two sides gave the structures before and after it. Those could stop at 0.05 eV/Å, so either may be a shelf and no true minimum.", "top_above_the_reactants_eV": {"covered": {"rev-vdW-DF2": 0.67, "r²SCAN+rVV10": 0.56, "optB88-vdW": 0.71, "RPBE": 0.71, "range": "0.15 eV, 23% of their mean size (0.15 eV without RPBE)"}, "clean": {"rev-vdW-DF2": 0.49, "r²SCAN+rVV10": 0.39, "optB88-vdW": 0.54, "RPBE": 0.55}}, "top_above_the_products_eV": {"covered": {"rev-vdW-DF2": 1.17, "r²SCAN+rVV10": 1.29, "optB88-vdW": 1.19, "RPBE": 1.14, "range": "0.15 eV, 13% of their mean size (0.12 eV without RPBE)"}, "clean": {"rev-vdW-DF2": 1.26, "r²SCAN+rVV10": 1.38, "optB88-vdW": 1.28, "RPBE": 1.26}}, "reaction_energy_eV": {"covered": {"rev-vdW-DF2": -0.51, "r²SCAN+rVV10": -0.73, "optB88-vdW": -0.48, "RPBE": -0.43, "range": "0.30 eV, 56% of their mean size (0.25 eV without RPBE)", "signs": "agree"}, "clean": {"rev-vdW-DF2": -0.76, "r²SCAN+rVV10": -0.99, "optB88-vdW": -0.74, "RPBE": -0.71}}, "rise_of_the_top_from_the_clean_face_eV": {"rev-vdW-DF2": 0.34, "r²SCAN+rVV10": 0.34, "optB88-vdW": 0.34, "RPBE": 0.5, "range": "0.16 eV, 42% of their mean size (0.00 eV without RPBE)", "signs": "agree"}, "rates": {"about": "By transition-state theory, at kT/h over the highest in free energy of the top and the two sides, with no tunnelling, diffusion or count of equivalent paths. Where two fragments meet, a constant is per site, and is to be multiplied by both coverages. The adsorbate's atoms vibrate harmonically on a rigid slab, with imaginary modes and those under 50 cm⁻¹ raised to that, which understates the entropy of what is loosely bound. They leave out the layer's own vibrations and the entropy of its arrangements.", "°C": [200, 300, 400], "forward": {"rev-vdW-DF2_zero_point_change_to_the_top_eV": -0.06, "rev-vdW-DF2_prefactor_over_the_top_at_300_°C_per_s": "3.2e+12", "log10_rate_constant_per_s": {"rev-vdW-DF2": [6.0, 7.2, 8.0], "r²SCAN+rVV10": [7.1, 8.1, 8.8], "optB88-vdW": [5.6, 6.8, 7.7], "RPBE": [5.6, 6.8, 7.7], "range": [1.5, 1.3, 1.1], "range_without_RPBE": [1.5, 1.3, 1.1]}}, "backward": {"rev-vdW-DF2_zero_point_change_to_the_top_eV": -0.04, "rev-vdW-DF2_prefactor_over_the_top_at_300_°C_per_s": "4.1e+12", "log10_rate_constant_per_s": {"rev-vdW-DF2": [0.5, 2.6, 4.1], "r²SCAN+rVV10": [-0.8, 1.6, 3.3], "optB88-vdW": [0.3, 2.5, 4.0], "RPBE": [0.8, 2.9, 4.4], "range": [1.6, 1.3, 1.1], "range_without_RPBE": [1.3, 1.0, 0.8]}}}, "in_rev-vdW-DF2": {"apart": {"CCO*": "C to 3 Ir", "C*": "C to 3 Ir", "CO*": "C to 1 Ir"}, "along_the_path": {"before": {"eV_against_the_top_on_the_structures_mesh": -0.44, "parting_C1–C2_Å": 1.42, "bonded": "C to 3 Ir; C to 1 Ir"}, "top": {"eV_against_the_top_on_the_structures_mesh": 0.0, "parting_C1–C2_Å": 1.86, "bonded": "C to 3 Ir; C to 1 Ir"}, "after": {"eV_against_the_top_on_the_structures_mesh": -0.53, "parting_C1–C2_Å": 2.78, "bonded": "C to 3 Ir; C to 1 Ir"}}, "at_the_top": {"bonds_to_the_slab_Å": {"C1–Ir(s)": [1.93, 1.94, 2.17], "C2–Ir(s)": [1.91]}, "own_bonds_Å": {"C1–C2": 1.86, "C2–O3": 1.17}, "bader_charge_e": -0.48, "bader_charges_e": {"C1": -0.42, "C2": 0.99, "O3": -1.05}, "work_function_eV": {"the_layer_alone": 5.99, "with_it": 6.11}, "wavenumbers_cm-1": "440i 76 168 351 439 450 556 636 1919", "to_the_nearest_spectators_Å": ["C2–C(l) 3.13", "C1–C(l) 4.14", "O3–O(l) 4.40"], "structure_Å": "C1 0.00 0.00 1.02; C2 0.15 1.66 1.84; O3 0.27 1.85 2.99; Ir(s) -1.43 -0.58 -0.16; Ir(s) 1.41 -0.59 -0.17; Ir(s) 0.01 1.89 -0.05; C(l) -2.97 1.86 1.83; C(l) 4.05 -0.33 1.83; O(l) 0.16 6.25 2.98"}}, "run_times": ["a search for a fragment's layers with the learned potential PET-MAD (136 atoms): 3,047 s on 16 vCPUs (AMD EPYC).", "anneals by molecular dynamics, and relaxations with a learned potential, and not DFT (104 atoms): 102 s on one shared H100.", "relaxations with a learned potential, and not DFT (104 atoms): 1 s on one shared H100.", "rev-vdW-DF2 relaxation of a slab in our DFT code, 5 runs (104 atoms): 62 to 162 s each on 16 vCPUs (AMD EPYC).", "rev-vdW-DF2 single point on a slab in our DFT code, with a search for lower electronic states, 3 runs (104 to 107 atoms): 61 to 884 s each on 16 vCPUs (AMD EPYC, Intel Xeon).", "a search for a fragment's poses with the learned potential PET-MAD (99 atoms): 222 s on 16 vCPUs (AMD EPYC).", "a search for a step's saddles with the learned potential PET-MAD, 2 runs (99 to 107 atoms): 398 to 1,098 s each on 16 vCPUs (AMD EPYC, Intel Xeon).", "a search for a fragment's poses among spectators with the learned potential PET-MAD (107 atoms): 379 s on 16 vCPUs (Intel Xeon).", "rev-vdW-DF2 search for a saddle and its ends in our DFT code, with the learned potential PET-MAD choosing the steps (107 atoms): 3,210 s on 16 vCPUs (Intel Xeon).", "r²SCAN+rVV10 single point on a slab in our DFT code, with a search for lower electronic states, 2 runs (104 to 107 atoms): 226 to 403 s each on 16 vCPUs (AMD EPYC).", "optB88-vdW single point on a slab in our DFT code, with a search for lower electronic states, 2 runs (104 to 107 atoms): 69 to 165 s each on 16 vCPUs (AMD EPYC, Intel Xeon).", "RPBE single point on a slab in our DFT code, with a search for lower electronic states, 2 runs (104 to 107 atoms): 55 to 90 s each on 16 vCPUs (AMD EPYC).", "rev-vdW-DF2 force constants of an adsorbate by finite differences in our DFT code (107 atoms): 2,627 s on 16 vCPUs (Intel Xeon)."]}